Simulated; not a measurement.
{"formula": "HfAu2", "space_group": "I4/mmm", "property": "electric field gradients and quadrupole couplings", "method": {"name": "r²SCAN", "program": "dft", "known_error": "These runs use the DFT code's usual PAW data, as the ground state did."}, "notes": ["The gradients are for atoms at rest. Vzz is the tensor's principal value of largest size. A coupling is the size of eQVzz/h, for the isotope's tabulated quadrupole moment Q (Stone, IAEA, INDC(NDS)-0833, 2021).", "Spin–orbit coupling is left out, which can move the gradients at and beside Hf and Au. In our tests it moved some heavy elements' by next to nothing, and Bi's in Bi₂Se₃ by over half.", "The gradients are those of the magnetic state, whose order, uneven filling of the orbitals or slight distortion can give a site a gradient or an asymmetry that the structure's symmetry forbids. Where it makes a site's atoms differ, the largest is given. An NQR line leaves out the hyperfine field of that order, which would split it."], "caution": "Some of these results are doubtful; see the notes after them.", "structure": {"cell": {"a": 3.553, "c": 8.722}, "sites": [["Hf", "2a", 0, 0, 0], ["Au", "4e", 0, 0, 0.3325]], "relaxed_in": "r²SCAN", "starting_structure": "a calculated one from the Materials Project"}, "values": {"sites": {"Hf": {"Vzz_1e21_V_per_m2": -3.04, "asymmetry": 0.0, "isotope": "177Hf", "quadrupole_coupling_size_MHz": 247, "highest_NQR_line_MHz": 53.0}, "Au": {"Vzz_1e21_V_per_m2": -4.45, "asymmetry": 0.0, "Vzz_axis": "along c (along its bonds to Au and Hf)", "isotope": "197Au", "quadrupole_coupling_size_MHz": 58.8, "highest_NQR_line_MHz": 29.4}}}, "ground_state": {"method": "r²SCAN", "program": "dft", "energy_above_hull_meV_per_atom": 0, "magnetic_order": "ferromagnetic", "kind_of_order_is_decided_in_this_method": false}, "notes_on_the_results": {"notes": ["By Löwdin's projections in the DFT code, Au's d orbitals hold 9.55 electrons, and dxy + dx²−y² − (dxz + dyz)/2 − dz² is +0.05, with z along the axis of Vzz. These counts move charge from anions to cations, so they compare only between sites with like neighbours, and to about 0.03 electron. A positive imbalance makes Vzz more positive, but uneven p orbitals, which aren't counted, often outweigh it.", "The gradient at Au is less sure than the known error says. Those of linear gold(I) were 11 to 38% too small, and those of square-planar gold(III) up to 1.9 mm/s off, most of all where the measured one is near zero.", "At Hf, a coarser mesh of k-points may change the gradient by up to a quarter, or by 0.04 × 10²¹ V/m² where it is small.", "The remaining notes are on the crystal's structure and ground state.", "The magnetic order is undecided, since the lowest states are too close to rank with confidence. DFT often gives a metal weak moments that the real one lacks, so this one's may not be real."]}, "run_times": {"this_property": ["r²SCAN single point with electric field gradients (3 atoms, 18,432 k-points, spin-polarised): 44 s on 16 vCPUs (Intel Xeon).", "r²SCAN single point with electric field gradients on a coarser k-mesh as a check (3 atoms, 7,776 k-points, spin-polarised): 1.8 min on 4 vCPUs (Intel Xeon).", "r²SCAN single point (3 atoms, 4,000 k-points, spin-polarised): 87 s on 4 vCPUs (Intel Xeon).", "Together these used 25 vCPU-minutes."]}}